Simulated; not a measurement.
{"formula": "K3Bi", "space_group": "Fm-3m", "property": "refractive index and optical absorption", "method": {"name": "r²SCAN with spin–orbit coupling, by independent particles, with the shift that would give HSE06's gap without the coupling, and without excitons, local fields or phonons", "program": "dft", "known_error": "In our tests it missed 15 measured gaps of compounds of Tl, Pb or Bi by 0.4 eV on average, mostly too low, and eight refractive indices were 4% too high."}, "notes": ["Each transition is smeared by 0.1 eV, which limits how well an onset is placed.", "The remaining notes are on the crystal's structure and ground state.", "The ground state's two gaps alone don't show whether spin–orbit coupling has inverted the bands.", "Without spin–orbit coupling, the gap in r²SCAN+rVV10 of a compound of Pb, Bi or Po can be far wider than the real one, as it is in PbTe and Bi₂Te₃.", "With spin–orbit coupling a gap in r²SCAN+rVV10 is usually too narrow, unless the bands are inverted, so it needn't be nearer the real one than the gap without."], "caution": "Some of these results are doubtful; see the notes after them.", "values": {"refractive_index_at_long_wavelengths": 2.96, "electronic_permittivity": 8.74, "refractive_index_at_589_nm": 3.35, "abbe_number": null, "onset_of_direct_absorption_at_1_per_μm_eV": 0.48, "onset_above_band_gap_eV": 0.1, "onset_of_direct_absorption_at_10_per_μm_eV": 1.67, "direct_absorption_at_589_nm_per_μm": 23, "efficiency_of_an_ideal_solar_cell_0.5_μm_thick_by_direct_absorption_percent": 8.1}, "structure": {"cell": {"a": 8.528}, "sites": [["K", "4a", 0, 0, 0], ["K", "8c", 0.25, 0.25, 0.25], ["Bi", "4b", 0.5, 0.5, 0.5]], "relaxed_in": "r²SCAN+rVV10", "starting_structure": "a calculated one from the Materials Project"}, "ground_state": {"method": "r²SCAN+rVV10", "program": "dft", "energy_above_hull_meV_per_atom": 0, "magnetic_order": "none"}, "notes_on_the_results": {"notes": ["Every transition is moved down by 0.04 eV, which without the coupling would make the least direct gap 0.78 eV, as in HSE06. The coupling narrows r²SCAN's least direct gap by 0.40 eV, to 0.42 eV, which the shift makes 0.38 eV. It narrows r²SCAN's band gap by 0.40 eV, and the same change turns the 0.78 eV in HSE06 into 0.38 eV.", "Up to 7 eV, the mean ε₂, smoothed by 0.1 eV, has peaks of 11 at 2.4 eV and 11 at 3.1 eV.", "Light of 589 nm lies above the direct gap, so the index there is the real part of a complex one, which we haven't tested and which can change fast with the wavelength. The index doesn't rise from 656 nm to 486, where it is 3.33 and 2.76, so it has no Abbe number.", "Sunlight (AM1.5G) offers 67.2 mA/cm² above the band gap of 0.38 eV, of which a film 500 nm thick on a mirror, with no reflection at its front, absorbs 64.5. With only the radiative loss of a perfect absorber with that gap, a film's efficiency would be 8.1%.", "Without the coupling, by the same functional and shift, absorption would reach 1 per μm at 0.83 eV, which is 0.05 eV above its band gap of 0.78 eV; at 589 nm the absorption would be 17 per μm and the index 3.43; a film's efficiency would be 24.3%."]}, "run_times": {"this_property": ["r²SCAN single point (4 atoms, 4×4×4 k-mesh): 3 s on 4 vCPUs (Intel Xeon 6975P-C).", "r²SCAN single point (4 atoms, 6×6×6 k-mesh): 6 s on 4 vCPUs (AMD EPYC).", "r²SCAN single point with band energies, 2 runs (4 atoms, 5×5×5 k-mesh): 6 s (bands at 2 k-points) and 8 s (bands at 47 k-points) on 4 vCPUs (AMD EPYC).", "HSE06 single point with band energies (4 atoms, 5×5×5 k-mesh, bands at 3 k-points): 10 s on 16 vCPUs (AMD EPYC).", "r²SCAN+SOC single point with band energies (4 atoms, 5×5×5 k-mesh, with a search for the band edges over many further k-points): 5 s on 16 vCPUs (AMD EPYC).", "r²SCAN+SOC ground state and band symmetries (4 atoms, 4×4×4 k-mesh): 7 s on 16 vCPUs (AMD EPYC).", "r²SCAN+SOC single point with independent-particle optics (4 atoms, 6×6×6 k-mesh, 30×30×30 k-mesh for the optics, 96 bands): 92 s on 16 vCPUs (AMD EPYC).", "r²SCAN single point with independent-particle optics (4 atoms, 6×6×6 k-mesh, 30×30×30 k-mesh for the optics, 48 bands): 25 s on 16 vCPUs (AMD EPYC).", "r²SCAN single point with independent-particle optics (4 atoms, 6×6×6 k-mesh, 48 bands, k·p interpolation between the k-points): 16 s on 4 vCPUs (AMD EPYC).", "Together these used 40 vCPU-minutes."]}}